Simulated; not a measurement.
{"formula": "CsRb2CrH6", "space_group": "Fm-3m", "property": "altermagnetism and spin splitting", "method": {"name": "r²SCAN", "program": "dft", "known_error": "Its classing of a given order agreed with a second analysis for all 137 antiferromagnets in our tests, so it is as sure as the calculated order and structure."}, "notes": ["In the calculated order, spins are opposed in half of the Cr–Cr pairs at 6.40 Å and in all at 9.05 Å. The real crystal's pattern can be another.", "The remaining notes are on the crystal's structure and ground state.", "r²SCAN can choose the wrong magnetic order, or give one to a crystal that really has none."], "caution": "The crystal's structure or ground state is in some doubt; see the notes after the results.", "structure": {"cell": {"a": 9.052}, "sites": [["Cs", "4a", 0, 0, 0], ["Rb", "8c", 0.25, 0.25, 0.25], ["Cr", "4b", 0.5, 0.5, 0.5], ["H", "24e", 0.3081, 0, 0]], "relaxed_in": "r²SCAN", "starting_structure": "a calculated one from the Alexandria database"}, "values": {"is_altermagnet": false, "largest_spin_moment_within_a_sphere_μB": 2.13}, "ground_state": {"method": "r²SCAN", "program": "dft", "energy_above_hull_meV_per_atom": 35, "magnetic_order": "antiferromagnetic"}, "notes_on_the_results": {"notes": ["It isn't an altermagnet, since a translation takes one spin's atoms to the other's, which makes the two spins' bands the same at every k-point. None of the orders that were searched is one.", "The remaining notes are on the crystal's structure and ground state.", "The crystal's relaxation began in space group Pmmn with 20 atoms in the primitive cell, and ended within 0.03 Å of the higher symmetry of space group Fm-3m.", "Without a U, the gap in r²SCAN of a compound with moments on an open d shell can be several times too narrow."]}}